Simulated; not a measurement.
{"formula": "CoSe2", "space_group": "C2/m", "property": "relaxed structure and formation energy", "method": {"name": "r²SCAN", "program": "dft", "known_error": "On magnetic metals in our tests, it missed measured formation enthalpies by 0.08 eV per atom and volumes by 2% on average. Its competing phases and elements may have used any of our builds. Put on one zero, their energies agreed within 0.13 meV per atom in nine of ten, but about one magnetic run in fifty ended in another state."}, "notes": ["A learned potential took the relaxation's first steps, and DFT finished it. No distortion of lower symmetry was looked for, except any that an order of spins or orbitals brings, so the crystal may be unstable against one.", "The hull is built from a list of measured and predicted phases of these elements, in the same method. Most of those were relaxed by a learned potential and then loosely by DFT, which in a few left the potential's cell as it was.", "In our tests the cohesive energies of 22 transition metals missed by 0.4 eV per atom on average, and a compound carries its elements' errors in proportion.", "The states at the Fermi level are averaged over about 0.1 eV.", "A label such as Co1 counts that element's sites, in the structure's order.", "The formation energy is relative to ferromagnetic fcc Co (lower in r²SCAN than its usual form) and trigonal Se.", "Without a U, r²SCAN can turn an insulating sulfide or selenide with moments into a metal, as r²SCAN did GaV₄S₈ in our tests, though most such metals had no gap in HSE06 either.", "r²SCAN can give a metal moments that are too large, or that the real one lacks, and can choose the wrong order."], "caution": "Some of these results are doubtful; see the notes after them.", "structure": {"cell": {"a": 17.817, "b": 3.55, "c": 4.891, "beta": 90.36}, "sites": [["Co", "2a", 0, 0, 0], ["Co", "4i", 0.3414, 0, 0.4811], ["Se", "4i", 0.1207, 0, 0.7991], ["Se", "4i", 0.2153, 0, 0.2713], ["Se", "4i", 0.4569, 0, 0.7077]], "relaxed_in": "r²SCAN", "before_relaxation": {"source": "a calculated one from the Open Quantum Materials Database", "space_group": "C2/m", "cell": {"a": 17.882, "b": 3.569, "c": 4.879, "beta": 90.72}, "sites": [["Co", "2a", 0, 0, 0], ["Co", "4i", 0.3419, 0, 0.4835], ["Se", "4i", 0.1209, 0, 0.7968], ["Se", "4i", 0.215, 0, 0.2711], ["Se", "4i", 0.4567, 0, 0.7134]]}}, "values": {"formation_energy_eV_per_atom": -0.315, "energy_above_hull_meV_per_atom": 20, "cohesive_energy_eV_per_atom": 3.58, "band_gap_eV": 0.0, "states_at_fermi_level_per_eV_per_atom": 0.26, "unenhanced_sommerfeld_coefficient_mJ_per_K2_per_mol_of_atoms": 0.61, "density_g_per_cm3": 6.98, "volume_Å3_per_atom": 17.19, "magnetic_order": "antiferromagnetic", "kind_of_order_is_decided_in_this_method": false, "net_moment_μB_per_formula_unit": 0.0, "dimensions_of_bonding": 3, "is_polar": false, "nearest_neighbours_Å": {"Co–Se": 2.33}, "neighbours": {"Co1": "6 Se (2 at 2.37 and 4 at 2.40 Å) [CoSe₆ octahedron, angles 85 to 95°]", "Co2": "6 Se at 2.33 to 2.46 Å [CoSe₆ octahedron, angles 80 to 98°]", "Se1": "3 Co (2 at 2.34 and 1 at 2.37 Å) and 1 Se at 2.85 Å", "Se2": "3 Co (2 at 2.38 and 1 at 2.46 Å) and 1 Se at 2.85 Å", "Se3": "3 Co (1 at 2.33 and 2 at 2.40 Å) and 1 Se at 2.55 Å"}, "shortest_distances_of_other_pairs_Å": {"Co–Co": 3.55}, "lowest_mixture_of_other_formulas": [{"formula": "Co5Se8", "space_group": "F-43m", "share_of_atoms": 0.542, "formation_energy_eV_per_atom": -0.318, "structure_is_from": "Alexandria"}, {"formula": "Co3Se8", "space_group": "R-3", "share_of_atoms": 0.458, "formation_energy_eV_per_atom": -0.264, "structure_is_by_analogy": true}], "energy_above_that_mixture_meV_per_atom": -22}, "measured": ["Measured on CoSe2 (pyrite, Pa-3): Sommerfeld coefficient 6 mJ/(K²·mol of atoms) (single crystal).", "Measured on CoSe2 (phase not stated): Sommerfeld coefficient 3.67 mJ/(K²·mol of atoms) (polycrystal).", "Measured on CoSe2 (Pa-3): band gap 0 eV (a metal, no gap).", "Measured on CoSe2 (pyrite, Pa-3): band gap 0 eV (a metal, no gap).", "Measured on CoSe2 (phase not stated): band gap 0 eV (a metal, no gap).", "Measured on CoSe2 (trogtalite, pyrite type, cubic, Pa-3): density 7.09 g/cm³.", "Measured on CoSe2 (trogtalite, Pa-3): density 7.162 g/cm³ (298 K, X-ray cell volume).", "Measured on CoSe2 (Pa-3): density 7.1618 g/cm³ (300 K).", "Measured on CoSe2 (Pa-3): formation enthalpy -105.5 kJ/mol (298.15 K, selected mean of calorimetric and electrochemical cell values).", "Measured on CoSe2 (phase not stated): formation enthalpy -118.4 kJ/mol (298.15 K, direct synthesis calorimetry).", "Measured on CoSe2 (Pa-3): formation enthalpy -92.5 kJ/mol (298.15 K, from cell measurements at 343 to 431 K, electrochemical cell).", "Measured on CoSe2 (Pa-3): volume 16.76 Å³/atom (diffraction)."], "notes_on_the_results": {"notes": ["Through its 6 Se, Co1 shares edges with 2 Co, and corners with 8 Co (Co–Se–Co 121 to 124°). Through its 6 Se, Co2 shares edges with 4 Co, and corners with 4 Co (Co–Se–Co 121 to 124°).", "The crystal lies 20 meV per atom above another structure of this formula, one from the Materials Project in space group Pnnm. That structure has a formation energy of −0.335 eV per atom and 17.4 Å³ per atom, and is listed with 6 atoms in its primitive cell. On its own mesh of k-points, that structure's gap is zero in r²SCAN (a full calculation may find another magnetic order, and a gap that differs by about 1 eV). The Materials Project or the COD lists a sample in that space group.", "The magnetic order is undecided, since the lowest states are too close to rank with confidence.", "Its electrons could fill whole bands, but these overlap the next by at least 0.87 eV."]}, "run_times": {"relaxation_and_ground_state": ["The learned potential PET-OMat, first guess at the structure, which DFT may not use (9 atoms): 7 s on 4 vCPUs (AMD EPYC).", "r²SCAN single point, 5 runs (9 atoms): from 17 s (60 k-points, spin-polarised) to 64 s (200 k-points, spin-polarised, light settings) on 4 vCPUs (Intel Xeon), summing to 3.0 min.", "r²SCAN single point, 22 runs (spin-polarised): from 13 s (9 atoms, 200 k-points, light settings) to 2.9 min (36 atoms, 84 k-points, light settings) on 16 vCPUs (Intel Xeon), summing to 14 min.", "r²SCAN relaxation (9 atoms, 288 k-points, spin-polarised, 7 steps): 35 s on 16 vCPUs (Intel Xeon).", "r²SCAN single point with band energies (18 atoms, 280 k-points, bands at 214 k-points, spin-polarised): 1.8 min on 16 vCPUs (Intel Xeon).", "Together these used 4.6 vCPU-hours."]}}